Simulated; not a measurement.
{"formula": "Na2DyHoS4", "space_group": "P2/m", "property": "relaxed structure and formation energy", "method": {"name": "r²SCAN", "program": "our DFT code", "known_error": "On compounds of trivalent lanthanides with 4f in the core in our tests, it missed measured volumes by 1.5% and five formation enthalpies by 0.1 eV per atom on average. Its competing phases and elements may have used any of our builds. Put on one zero, their energies agreed within 0.13 meV per atom in nine of ten, but about one magnetic run in fifty ended in another state."}, "notes": ["A learned potential took the relaxation's first steps, and DFT finished it. No distortion of lower symmetry was looked for, except any that an order of spins or orbitals brings, so the crystal may be unstable against one.", "The hull is built from a list of measured and predicted phases of these elements, in the same method. Most of those were relaxed by a learned potential and then loosely by DFT, which in a few left the potential's cell as it was.", "A label such as Na1 counts that element's sites, in the structure's order.", "The formation energy is relative to bcc Na, hcp Dy (taken without spin, though weak 5d moments would lower that metal by about 20 meV per atom in r²SCAN with 4f frozen), hcp Ho (taken without spin, though weak 5d moments would lower that metal by about 20 meV per atom in r²SCAN with 4f frozen) and orthorhombic S₈.", "Our list of phases has no other structure of this formula, so none was compared.", "Dy and Ho are calculated as trivalent, with their 4f electrons held in the core, so those moments and levels are left out. Their PAW files are pslibrary's, regenerated with an added f projector that was set by agreement with VASP.", "Holding 4f in the core leaves false steps in formation energy from one lanthanide to the next. The energy above the hull mostly cancels these steps. A frozen 4f shell overstates the lanthanides' contraction. In our r²SCAN tests against measured cells, insulators' volumes were typically 2% too large with Pr or Nd and 1 to 2% too small with Dy to Tm, against 0.5% too large with Y, La or Lu.", "The gap in r²SCAN is usually too narrow, but the 4f levels that are left out, above all Pr's and Tb's, can really lie inside a wide gap, and make the real one narrower still."], "values": {"formation_energy_eV_per_atom": -2.15, "energy_above_hull_meV_per_atom": 0, "band_gap_eV": 2.67, "gap_is_direct": true, "least_direct_gap_eV": 2.67, "density_g_per_cm3": 4.64, "volume_Å3_per_atom": 22.45, "magnetic_order_without_4f_moments": "none", "dimensions_of_bonding": 3, "is_polar": false, "nearest_neighbours_Å": {"Ho–S": 2.73, "Dy–S": 2.74, "Na–S": 2.91}, "neighbours": {"Na1": "6 S (4 at 2.91 and 2 at 2.92 Å) [NaS₆ octahedron, angles 86 to 94°]", "Na2": "6 S at 2.91 Å [NaS₆ octahedron, angles 86 to 94°]", "Dy": "6 S at 2.74 Å [DyS₆ octahedron]", "Ho": "6 S at 2.73 Å [HoS₆ octahedron]", "S1": "1 Ho at 2.73 Å, 2 Dy at 2.74 Å and 3 Na (2 at 2.91 and 1 at 2.92 Å)", "S2": "2 Ho at 2.73 Å, 1 Dy at 2.74 Å and 3 Na at 2.91 Å"}, "shortest_distances_of_other_pairs_Å": {"Na–Na": 3.96, "Dy–Dy": 3.96, "Ho–Ho": 3.96, "Dy–Ho": 3.96}, "lowest_mixture_of_other_formulas": [{"formula": "NaDyS2", "space_group": "R-3m", "share_of_atoms": 0.5, "formation_energy_eV_per_atom": -2.148, "structure_is_from": "the Materials Project"}, {"formula": "NaHoS2", "space_group": "R-3m", "share_of_atoms": 0.5, "formation_energy_eV_per_atom": -2.152, "structure_is_from": "the Materials Project"}], "energy_above_that_mixture_meV_per_atom": 0}, "structure": {"cell": {"a": 6.858, "b": 3.959, "c": 6.999, "beta": 109.06}, "sites": [["Na", "1a", 0, 0, 0], ["Na", "1e", 0.5, 0.5, 0], ["Dy", "1f", 0, 0.5, 0.5], ["Ho", "1g", 0.5, 0, 0.5], ["S", "2m", 0.2437, 0, 0.7279], ["S", "2n", 0.2586, 0.5, 0.2726]], "relaxed_in": "r²SCAN", "before_relaxation": {"source": "a calculated one from the Alexandria database", "space_group": "P2/m", "cell": {"a": 6.884, "b": 3.975, "c": 7.066, "beta": 108.95}, "sites": [["Na", "1a", 0, 0, 0], ["Na", "1e", 0.5, 0.5, 0], ["Dy", "1f", 0, 0.5, 0.5], ["Ho", "1g", 0.5, 0, 0.5], ["S", "2m", 0.2431, 0, 0.7264], ["S", "2n", 0.259, 0.5, 0.2741]]}}, "notes_on_the_results": {"notes": ["Through its 6 S, Na1 shares edges with 6 Na, 4 Dy and 2 Ho, and corners with 6 Ho. Through its 6 S, Na2 shares edges with 6 Na, 2 Dy and 4 Ho, and corners with 6 Dy. Through its 6 S, Dy shares edges with 6 Na, 2 Dy and 4 Ho, and corners with 6 Na. Through its 6 S, Ho shares edges with 6 Na, 4 Dy and 2 Ho, and corners with 6 Na.", "No moments survive from a start with parallel spins.", "The band gap is direct, at Γ. The conduction bands are as low at the zone-boundary point k = (0.5, 0.5, −0.5), to within 0.01 eV. Here k is in the reciprocal axes of the conventional cell."]}, "run_times": {"relaxation_and_ground_state": ["The learned potential PET-OMat, first guess at the structure, which DFT may not use (8 atoms): 7 s on 4 vCPUs (AMD EPYC).", "Our DFT code, r²SCAN single point, 2 runs (8 atoms): 14 s (54 k-points, spin-polarised) and 23 s (240 k-points) on 4 vCPUs (Intel Xeon).", "Our DFT code, r²SCAN relaxation (8 atoms, 54 k-points, 6 steps): 17 s on 4 vCPUs (Intel Xeon).", "Our DFT code, r²SCAN single point with band energies, 2 runs (8 atoms, 54 k-points): 9 s (bands at 18 k-points) and 13 s (bands at 127 k-points) on 4 vCPUs (Intel Xeon).", "Together these used 5.5 vCPU-minutes."]}}